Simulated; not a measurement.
{"series": "Core levels after adsorption of the dimethylaminosilanes on bare NiAl(110)", "what_changes": "the number of amino groups", "about": "These values are gathered from the members' own records, and the series may have further members that aren't given here. A pair of members is compared in the methods that have both. The methods disagree on it if two put it in opposite orders, each by more than any stated margin, and it's otherwise too close to tell if one is within that margin. Signs are counted likewise. A percentage is null where the mean size is within the margin. Agreement between methods doesn't show that they're right.", "quantities": [{"quantity": "Si 2p3/2 binding energy from the Fermi level, in eV", "methods_and_checks": ["Plane-wave PAW DFT in VASP 6.6.1, as the difference of total energies with and without a core hole, corrected on a surface for the hole's periodic images. Each functional takes the same structure, which r²SCAN+rVV10 in our DFT code relaxed, mostly from a learned potential's proposal. Each element's binding energies are tied to one measured line, so the functionals' agreement on their size shows little, and it's their changes between members that test them. The runs have a frozen core, and on our test molecules r²SCAN's 2p shifts of Al, Si, P and S were on average 6 to 7% larger than all-electron PySCF's, by up to 0.6 eV, and some metals' were off by as large a share or more. A small shift whose initial- and final-state parts nearly cancel can be off by a larger one. A member with unlike atoms of an element gives the sort that its note names. Unless the quantity names an element, that atom can be of another element from one member to the next, as the one that binds comes first. Outside metals each face has its own zero, its vacuum level, so a change of binding energy between faces includes that of their potentials, and spectra wouldn't show it as it stands. Members can differ in their site and coverage, and their own records have the known errors."], "members": [{"member": "SiH4", "note": "2p3/2 of Si in SiH4, bonded to 4 H, and to 2 Ni of the surface; its own record has a doubt; its sort is unchecked against measurements", "r²SCAN": 100.16, "RPBE": 100.19, "PBEsol": 100.19}, {"member": "SiH3(NMe2)", "note": "2p3/2 of Si in SiH3(NMe2), bonded to 3 H and N, and to 2 Ni of the surface; its sort is unchecked against measurements", "r²SCAN": 100.69, "RPBE": 100.69, "PBEsol": 100.69}, {"member": "SiH2(NMe2)2", "note": "2p3/2 of Si in SiH2(NMe2)2, bonded to 2 H and 2 N, and to 2 Ni of the surface; its sort is unchecked against measurements", "r²SCAN": 100.97, "RPBE": 100.96, "PBEsol": 100.94}, {"member": "SiH(NMe2)3", "note": "2p3/2 of Si in SiH(NMe2)3, bonded to H and 3 N; its own record has a doubt; its sort is unchecked against measurements. With a hole in every cell the work function is under 2 eV, so the species probably draws too many electrons.", "r²SCAN": 102.22, "RPBE": 102.15, "PBEsol": 102.05}], "agreement": {"margin": 0.1, "all methods": {"on_each_member's_sign": {"agree": 4, "disagree": 0}, "on_each_pair's_order": {"agree": 6, "disagree": 0}}, "RPBE against r²SCAN": {"on_each_member's_sign": {"agree": 4, "disagree": 0}, "on_each_pair's_order": {"agree": 6, "disagree": 0}, "mean_difference": -0.0125, "mean_absolute_difference_as_percent_of_the_mean_size": 0.0, "mean_absolute_difference_in_changes_between_members_as_percent_of_their_mean_size": 4.8}, "PBEsol against r²SCAN": {"on_each_member's_sign": {"agree": 4, "disagree": 0}, "on_each_pair's_order": {"agree": 6, "disagree": 0}, "mean_difference": -0.0425, "mean_absolute_difference_as_percent_of_the_mean_size": 0.1, "mean_absolute_difference_in_changes_between_members_as_percent_of_their_mean_size": 9.8}}}, {"quantity": "shift of the named atom's line from the free molecule's, in eV", "methods_and_checks": ["Plane-wave PAW DFT in VASP 6.6.1, as the difference of total energies with and without a core hole, corrected on a surface for the hole's periodic images. Each functional takes the same structure, which r²SCAN+rVV10 in our DFT code relaxed, mostly from a learned potential's proposal. Each element's binding energies are tied to one measured line, so the functionals' agreement on their size shows little, and it's their changes between members that test them. The runs have a frozen core, and on our test molecules r²SCAN's 2p shifts of Al, Si, P and S were on average 6 to 7% larger than all-electron PySCF's, by up to 0.6 eV, and some metals' were off by as large a share or more. A small shift whose initial- and final-state parts nearly cancel can be off by a larger one. A member with unlike atoms of an element gives the sort that its note names. Unless the quantity names an element, that atom can be of another element from one member to the next, as the one that binds comes first. Outside metals each face has its own zero, its vacuum level, so a change of binding energy between faces includes that of their potentials, and spectra wouldn't show it as it stands. Members can differ in their site and coverage, and their own records have the known errors."], "members": [{"member": "SiH4", "note": "2p3/2 of Si in SiH4, bonded to 4 H, and to 2 Ni of the surface; counted from free SiH4's Si bonded to 4 H; its own record has a doubt; its sort is unchecked against measurements", "r²SCAN": -2.12, "RPBE": -2.3, "PBEsol": -2.1}, {"member": "SiH3(NMe2)", "note": "2p3/2 of Si in SiH3(NMe2), bonded to 3 H and N, and to 2 Ni of the surface; counted from free SiH3(NMe2)'s Si bonded to 3 H and N; its sort is unchecked against measurements", "r²SCAN": -1.19, "RPBE": -1.35, "PBEsol": -1.18}, {"member": "SiH2(NMe2)2", "note": "2p3/2 of Si in SiH2(NMe2)2, bonded to 2 H and 2 N, and to 2 Ni of the surface; counted from free SiH2(NMe2)2's Si bonded to 2 H and 2 N; its sort is unchecked against measurements", "r²SCAN": -0.54, "RPBE": -0.68, "PBEsol": -0.53}, {"member": "SiH(NMe2)3", "note": "2p3/2 of Si in SiH(NMe2)3, bonded to H and 3 N; counted from free SiH(NMe2)3's Si bonded to H and 3 N; its own record has a doubt; its sort is unchecked against measurements. With a hole in every cell the work function is under 2 eV, so the species probably draws too many electrons.", "r²SCAN": 0.89, "RPBE": 0.7, "PBEsol": 0.78}], "agreement": {"margin": 0.1, "all methods": {"on_each_member's_sign": {"agree": 4, "disagree": 0}, "on_each_pair's_order": {"agree": 6, "disagree": 0}}, "RPBE against r²SCAN": {"on_each_member's_sign": {"agree": 4, "disagree": 0}, "on_each_pair's_order": {"agree": 6, "disagree": 0}, "mean_difference": -0.167, "mean_absolute_difference_as_percent_of_the_mean_size": 14.1, "mean_absolute_difference_in_changes_between_members_as_percent_of_their_mean_size": 1.8}, "PBEsol against r²SCAN": {"on_each_member's_sign": {"agree": 4, "disagree": 0}, "on_each_pair's_order": {"agree": 6, "disagree": 0}, "mean_difference": -0.0175, "mean_absolute_difference_as_percent_of_the_mean_size": 3.2, "mean_absolute_difference_in_changes_between_members_as_percent_of_their_mean_size": 4.0}}}, {"quantity": "shift from the substrate's own line, of a surface atom that the species has changed, in eV", "methods_and_checks": ["Plane-wave PAW DFT in VASP 6.6.1, as the difference of total energies with and without a core hole, corrected on a surface for the hole's periodic images. Each functional takes the same structure, which r²SCAN+rVV10 in our DFT code relaxed, mostly from a learned potential's proposal. Each element's binding energies are tied to one measured line, so the functionals' agreement on their size shows little, and it's their changes between members that test them. The runs have a frozen core, and on our test molecules r²SCAN's 2p shifts of Al, Si, P and S were on average 6 to 7% larger than all-electron PySCF's, by up to 0.6 eV, and some metals' were off by as large a share or more. A small shift whose initial- and final-state parts nearly cancel can be off by a larger one. A member with unlike atoms of an element gives the sort that its note names. Unless the quantity names an element, that atom can be of another element from one member to the next, as the one that binds comes first. Outside metals each face has its own zero, its vacuum level, so a change of binding energy between faces includes that of their potentials, and spectra wouldn't show it as it stands. Members can differ in their site and coverage, and their own records have the known errors."], "members": [{"member": "SiH4", "note": "2p3/2 of surface Ni bonded to H, 6 Al and 4 Ni, and to Si of the species; its own record has a doubt; its sort is unchecked against measurements", "r²SCAN": 0.51, "RPBE": 0.47, "PBEsol": 0.46}, {"member": "SiH3(NMe2)", "note": "2p3/2 of surface Ni bonded to H, 6 Al and 4 Ni, and to Si of the species; its sort is unchecked against measurements", "r²SCAN": 0.53, "RPBE": 0.49, "PBEsol": 0.48}, {"member": "SiH2(NMe2)2", "note": "2p3/2 of surface Ni bonded to H, 6 Al and 4 Ni, and to Si of the species; its sort is unchecked against measurements", "r²SCAN": 0.51, "RPBE": 0.47, "PBEsol": 0.46}, {"member": "SiH(NMe2)3", "note": "2p3/2 of surface Al bonded to 6 Ni and 2 Al, and to N of the species; its sort is unchecked against measurements", "r²SCAN": 0.25, "RPBE": 0.26, "PBEsol": 0.27}], "agreement": {"margin": 0.1, "all methods": {"on_each_member's_sign": {"agree": 4, "disagree": 0}, "on_each_pair's_order": {"agree": 3, "disagree": 0, "too_close_to_tell": 3}}, "RPBE against r²SCAN": {"on_each_member's_sign": {"agree": 4, "disagree": 0}, "on_each_pair's_order": {"agree": 3, "disagree": 0, "too_close_to_tell": 3}, "mean_difference": -0.0275, "mean_absolute_difference_as_percent_of_the_mean_size": 7.2, "mean_absolute_difference_in_changes_between_members_as_percent_of_their_mean_size": 17.9}, "PBEsol against r²SCAN": {"on_each_member's_sign": {"agree": 4, "disagree": 0}, "on_each_pair's_order": {"agree": 3, "disagree": 0, "too_close_to_tell": 3}, "mean_difference": -0.0325, "mean_absolute_difference_as_percent_of_the_mean_size": 9.4, "mean_absolute_difference_in_changes_between_members_as_percent_of_their_mean_size": 25.0}}}, {"quantity": "N 1s binding energy from the Fermi level, in eV", "methods_and_checks": ["Plane-wave PAW DFT in VASP 6.6.1, as the difference of total energies with and without a core hole, corrected on a surface for the hole's periodic images. Each functional takes the same structure, which r²SCAN+rVV10 in our DFT code relaxed, mostly from a learned potential's proposal. Each element's binding energies are tied to one measured line, so the functionals' agreement on their size shows little, and it's their changes between members that test them. The runs have a frozen core, and on our test molecules r²SCAN's 2p shifts of Al, Si, P and S were on average 6 to 7% larger than all-electron PySCF's, by up to 0.6 eV, and some metals' were off by as large a share or more. A small shift whose initial- and final-state parts nearly cancel can be off by a larger one. A member with unlike atoms of an element gives the sort that its note names. Unless the quantity names an element, that atom can be of another element from one member to the next, as the one that binds comes first. Outside metals each face has its own zero, its vacuum level, so a change of binding energy between faces includes that of their potentials, and spectra wouldn't show it as it stands. Members can differ in their site and coverage, and their own records have the known errors."], "members": [{"member": "SiH3(NMe2)", "note": "1s of N in SiH3(NMe2), bonded to 2 C and Si, and to Al of the surface; its sort is unchecked against measurements", "r²SCAN": 399.27, "RPBE": 399.29, "PBEsol": 399.42}, {"member": "SiH2(NMe2)2", "note": "1s of N in SiH2(NMe2)2, bonded to 2 C and Si, and to Al of the surface; its sort is unchecked against measurements", "r²SCAN": 399.31, "RPBE": 399.34, "PBEsol": 399.45}, {"member": "SiH(NMe2)3", "note": "1s of N in SiH(NMe2)3, bonded to 2 C and Si, and to Al of the surface; its own record has a doubt; its sort is unchecked against measurements. With a hole in every cell the work function is under 2 eV, so the species probably draws too many electrons.", "r²SCAN": 399.9, "RPBE": 399.89, "PBEsol": 399.97}], "agreement": {"margin": 0.1, "all methods": {"on_each_member's_sign": {"agree": 3, "disagree": 0}, "on_each_pair's_order": {"agree": 2, "disagree": 0, "too_close_to_tell": 1}}, "RPBE against r²SCAN": {"on_each_member's_sign": {"agree": 3, "disagree": 0}, "on_each_pair's_order": {"agree": 2, "disagree": 0, "too_close_to_tell": 1}, "mean_difference": 0.0133, "mean_absolute_difference_as_percent_of_the_mean_size": 0.0, "mean_absolute_difference_in_changes_between_members_as_percent_of_their_mean_size": 6.3}, "PBEsol against r²SCAN": {"on_each_member's_sign": {"agree": 3, "disagree": 0}, "on_each_pair's_order": {"agree": 2, "disagree": 0, "too_close_to_tell": 1}, "mean_difference": 0.12, "mean_absolute_difference_as_percent_of_the_mean_size": 0.0, "mean_absolute_difference_in_changes_between_members_as_percent_of_their_mean_size": 12.7}}}, {"quantity": "C 1s binding energy from the Fermi level, in eV", "methods_and_checks": ["Plane-wave PAW DFT in VASP 6.6.1, as the difference of total energies with and without a core hole, corrected on a surface for the hole's periodic images. Each functional takes the same structure, which r²SCAN+rVV10 in our DFT code relaxed, mostly from a learned potential's proposal. Each element's binding energies are tied to one measured line, so the functionals' agreement on their size shows little, and it's their changes between members that test them. The runs have a frozen core, and on our test molecules r²SCAN's 2p shifts of Al, Si, P and S were on average 6 to 7% larger than all-electron PySCF's, by up to 0.6 eV, and some metals' were off by as large a share or more. A small shift whose initial- and final-state parts nearly cancel can be off by a larger one. A member with unlike atoms of an element gives the sort that its note names. Unless the quantity names an element, that atom can be of another element from one member to the next, as the one that binds comes first. Outside metals each face has its own zero, its vacuum level, so a change of binding energy between faces includes that of their potentials, and spectra wouldn't show it as it stands. Members can differ in their site and coverage, and their own records have the known errors."], "members": [{"member": "SiH3(NMe2)", "note": "1s of C in SiH3(NMe2), bonded to 3 H and N; its sort is unchecked against measurements", "r²SCAN": 285.91, "RPBE": 285.89, "PBEsol": 285.86}, {"member": "SiH2(NMe2)2", "note": "1s of C in SiH2(NMe2)2, bonded to 3 H and N; its own record has a doubt; its sort is unchecked against measurements. With a hole in every cell the work function is under 2 eV, so the species probably draws too many electrons.", "r²SCAN": 286.16, "RPBE": 286.16, "PBEsol": 286.1}, {"member": "SiH(NMe2)3", "note": "1s of C in SiH(NMe2)3, bonded to 3 H and N; its own record has a doubt; its sort is unchecked against measurements. With a hole in every cell the work function is under 2 eV, so the species probably draws too many electrons.", "r²SCAN": 286.26, "RPBE": 286.21, "PBEsol": 286.15}], "agreement": {"margin": 0.1, "all methods": {"on_each_member's_sign": {"agree": 3, "disagree": 0}, "on_each_pair's_order": {"agree": 2, "disagree": 0, "too_close_to_tell": 1}}, "RPBE against r²SCAN": {"on_each_member's_sign": {"agree": 3, "disagree": 0}, "on_each_pair's_order": {"agree": 2, "disagree": 0, "too_close_to_tell": 1}, "mean_difference": -0.0233, "mean_absolute_difference_as_percent_of_the_mean_size": 0.0, "mean_absolute_difference_in_changes_between_members_as_percent_of_their_mean_size": 14.3}, "PBEsol against r²SCAN": {"on_each_member's_sign": {"agree": 3, "disagree": 0}, "on_each_pair's_order": {"agree": 2, "disagree": 0, "too_close_to_tell": 1}, "mean_difference": -0.0733, "mean_absolute_difference_as_percent_of_the_mean_size": 0.0, "mean_absolute_difference_in_changes_between_members_as_percent_of_their_mean_size": 17.1}}}]}